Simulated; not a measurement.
{"formula": "La3S5", "space_group": "P6_3/mcm", "property": "orbital make-up of the electronic states", "method": {"name": "r²SCAN, with Löwdin's projections of the states", "program": "our DFT code", "known_error": "In our tests on 61 crystals, our DFT code and VASP agreed within 0.05 eV on a centre and 1 point on a share nine times in ten, but another choice of orbitals often changes a share by 10 to 60% of itself, and typically moves a centre by 0.1 eV, or by 0.3 for an early metal's d and 0.7 for a metal's p."}, "notes": ["Our DFT code projects the states on free atoms' orbitals, made orthogonal by Löwdin's method, and our own script averages over energy, so counts and shares are approximate.", "A shell's centre is the mean energy of the middle 80% of its filled states, over all its element's atoms, and its marks are the means around their 10% and 90% points. Its count includes its share of the bonds, so a formally empty shell has one too.", "Energies are from the Fermi level, and states are counted down to −12 eV, or −17 for La 5d and S 3p. A shell may have gaps between its marks, so its centre is a mean and needn't be a level. Weight in a distant band can pull a mark far out, and the centre too.", "Densities of states are of both spins, and are converged to about 5%, except beside narrow peaks and in dips. Those at the Fermi level are averaged over about 0.1 eV, so beside a steep edge they take in its tail.", "The rest of the states lies in shells that aren't named, such as most elements' outer s, or in no orbital, as between the atoms. Most metals' empty p shells aren't projected on, so their neighbours' counts and shares take in part of that weight.", "The d shell of La is wide enough to take in part of the neighbours' states, so its weight in the filled states and at the Fermi level can be too high.", "The f shell of La is empty in the free atom, so its count is mixed in from other states, and its weight in the filled states and at the Fermi level depends much on the projection."], "structure": {"cell": {"a": 8.747, "c": 5.788}, "sites": [["La", "6g", 0.362, 0, 0.25], ["S", "4d", "1/3", "2/3", 0], ["S", "6g", 0.7188, 0, 0.25]], "relaxed_in": "r²SCAN", "starting_structure": "a calculated one from the Alexandria database"}, "values": {"filled_shells": {"La 5d": {"electrons_per_atom": 1.7, "centre_eV": null, "lower_mark_eV": null, "upper_mark_eV": -1.9}, "La 4f": {"electrons_per_atom": 0.2, "centre_eV": -2.17, "lower_mark_eV": -3.7, "upper_mark_eV": -1.3}, "S 3p": {"electrons_per_atom": 4.6, "centre_eV": -2.72, "lower_mark_eV": -4.3, "upper_mark_eV": -1.4}}, "states_at_the_fermi_level_per_eV_per_atom": 0.062, "mean_states_per_eV_per_atom_in_ranges_from_the_fermi_level": {"−1.5 to 0 eV": 0.27, "−0.3 to 0 eV": 0.062, "0 to 0.3 eV": 0.065, "0 to 1.5 eV": 0.099}, "shares_at_the_fermi_level_percent": {"S 3p": 85, "La 5d": 5, "La 4f": 5, "the rest": 5}, "states_at_the_fermi_level_per_eV_per_atom_of_its_element": {"La 5d": 0.009, "La 4f": 0.008, "S 3p": 0.085}}, "ground_state": {"method": "r²SCAN", "program": "our DFT code", "energy_above_hull_meV_per_atom": 69, "magnetic_order": "none"}, "notes_on_the_results": {"notes": ["Part of La 5d lies far down, among the s bands, which pull its lower mark down to −12.3 eV, and can pull its centre too, which comes out at −4.19 eV, so neither is given as a value.", "Within 1.5 eV of the Fermi level the density of states, per eV and atom and averaged over about 0.1 eV, is highest (1.13) at −1.40 eV. Within 1.5 eV of the Fermi level it is lowest (0.061) at −0.35 eV."]}, "run_times": {"this_property": ["Our DFT code, r²SCAN single point with density of states (16 atoms, 150 k-points, 972-point k-mesh for the density of states): 21 s on 16 vCPUs (AMD EPYC)."]}}